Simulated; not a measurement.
{"formula": "K5AmTaP4", "space_group": "Cc", "property": "orbital make-up of the electronic states", "method": {"name": "r²SCAN+rVV10, with Löwdin's projections of the states", "program": "our DFT code", "known_error": "In our tests on 61 crystals, our DFT code and VASP agreed within 0.05 eV on a centre and 1 point on a share nine times in ten, but another choice of orbitals often changes a share by 10 to 60% of itself, and typically moves a centre by 0.1 eV, or by 0.3 for an early metal's d and 0.7 for a metal's p."}, "notes": ["Our DFT code projects the states on free atoms' orbitals, made orthogonal by Löwdin's method, and our own script averages over energy, so counts and shares are approximate.", "A shell's centre is the mean energy of the middle 80% of its filled states, over all its element's atoms, and its marks are the means around their 10% and 90% points. Its count includes its share of the bonds, so a formally empty shell has one too.", "Energies are from the valence-band top, and states are counted down to −12 eV, or −17 for K 3p, Am 6d, Ta 5d and P 3p. A shell may have gaps between its marks, so its centre is a mean and needn't be a level. Weight in a distant band can pull a mark far out, and the centre too.", "In reality the 5f states of Am are much changed by spin–orbit coupling and by correlation, which are left out, so their figures are only a rough guide.", "The shares of the highest filled and the lowest empty state are means over any states that are degenerate with them. Those within 0.3 eV can differ, since a flatter band nearby can outweigh that state.", "The d shell of Am is wide enough to take in part of the neighbours' states, so its weight in the filled states can be too high.", "These states are calculated without spin–orbit coupling, which would split Ta 5d, and could mix or swap the make-up of the band edges.", "The remaining notes are on the crystal's structure and ground state.", "Nearly all the compounds of Am from which the hull is built are copies of like elements' compounds, so a missing competing phase is likelier than usual.", "A partly filled 5f shell has several states in r²SCAN, and a calculation can end in one that is up to 0.1 eV per atom above the lowest, with another gap and another ranking of the magnetic orders. In our tests against measurement, r²SCAN bound trivalent americium too weakly, by about 0.8 eV for each Am atom, and tetravalent by 0.4. So it can make americium divalent where it really isn't.", "The ground state's moments on americium are the spins alone, without the orbital moments that spin–orbit coupling brings. In trivalent americium, the usual kind, the orbital moment cancels the spin, so americium may really have no moment.", "The ground state's two gaps alone don't show whether spin–orbit coupling has inverted the bands.", "With spin–orbit coupling a gap in r²SCAN+rVV10 is usually too narrow, unless the bands are inverted, so it needn't be nearer the real one than the gap without.", "r²SCAN+rVV10 can choose the wrong magnetic order, or give one to a crystal that really has none."], "caution": "Some of these results are doubtful; see the notes after them.", "structure": {"cell": {"a": 9.989, "b": 17.496, "c": 7.543, "beta": 94.24}, "sites": [["K", "4a", 0, 0.0283, 0], ["K", "4a", 0.0063, 0.361, 0.3144], ["K", "4a", 0.2294, 0.4284, 0.7629], ["K", "4a", 0.2949, 0.0673, 0.3473], ["K", "4a", 0.296, 0.2649, 0.5012], ["Am", "4a", 0.2003, 0.2344, 0.0137], ["Ta", "4a", 0.0026, 0.1704, 0.6045], ["P", "4a", 0.0249, 0.1734, 0.2892], ["P", "4a", 0.1966, 0.1089, 0.745], ["P", "4a", 0.2964, 0.3911, 0.1706], ["P", "4a", 0.4972, 0.2015, 0.2182]], "relaxed_in": "r²SCAN+rVV10", "starting_structure": "a guess, made by putting other elements into another crystal's structure, with its cell estimated from like compounds, by learned potentials and a fit to DFT's volumes"}, "values": {"filled_shells": {"K 3p": {"electrons_per_atom": 6.0, "centre_eV": -15.26, "lower_mark_eV": -15.6, "upper_mark_eV": -14.8}, "Am 6d": {"electrons_per_atom": 1.7, "centre_eV": null, "lower_mark_eV": null, "upper_mark_eV": -1.3}, "Am 5f": {"electrons_per_atom": 6.9, "centre_eV": -0.2, "lower_mark_eV": -0.5, "upper_mark_eV": -0.1}, "Ta 5d": {"electrons_per_atom": 3.8, "centre_eV": null, "lower_mark_eV": null, "upper_mark_eV": -2.2}, "P 3p": {"electrons_per_atom": 4.3, "centre_eV": -2.26, "lower_mark_eV": -3.4, "upper_mark_eV": -1.3}}, "shares_within_0.3_eV_of_the_valence_band_top_percent": {"Am 5f": 92, "P 3p": 3, "Ta 5d": 2, "Am 6d": 1, "the rest": 2}, "shares_within_0.3_eV_of_the_conduction_band_bottom_percent": {"Ta 5d": 19, "Am 6d": 14, "P 3p": 6, "Am 5f": 3, "the rest": 57}, "shares_of_the_highest_filled_state_percent": {"Am 5f": 81, "P 3p": 15, "Am 6d": 1, "the rest": 3}, "shares_of_the_lowest_empty_state_percent": {"Am 6d": 20, "Ta 5d": 17, "Am 5f": 7, "P 3p": 4, "the rest": 53}, "other_spins_edge_below_the_valence_band_top_eV": 1.1, "other_spins_edge_above_the_conduction_band_bottom_eV": 0.07, "top_and_bottom_have_opposite_spins": false}, "ground_state": {"method": "r²SCAN+rVV10", "program": "our DFT code", "energy_above_hull_meV_per_atom": 28, "magnetic_order": "ferromagnetic", "kind_of_order_is_decided_in_this_method": false}, "notes_on_the_results": {"notes": ["Part of Am 6d lies far down, among the s bands, which pull its lower mark down to −10.1 eV, and can pull its centre too, which comes out at −3.81 eV, so neither is given as a value.", "Part of Ta 5d lies far down, among the s bands, which pull its lower mark down to −7.1 eV, and can pull its centre too, which comes out at −2.93 eV, so neither is given as a value.", "The highest energy at which K 3p holds most of the states is −14.77 eV, and the next band begins 4.20 eV above that.", "The rest of the states lies in shells that aren't named, such as most elements' outer s, or in no orbital, as between the atoms. At the conduction-band bottom it is so large that the named shells are a poor description. Most metals' empty p shells aren't projected on, so their neighbours' counts and shares take in part of that weight.", "The remaining notes are on the crystal's structure and ground state.", "The magnetic order is undecided, since the lowest states are too close to rank with confidence.", "In r²SCAN+rVV10, a gap as narrow as this crystal's is often half the real one, or less."]}, "run_times": {"this_property": ["Our DFT code, r²SCAN+rVV10 single point with density of states (22 atoms, 4×4×4 k-mesh, 392-point k-mesh for the density of states, spin-polarised): 10 min on 16 vCPUs (Intel Xeon)."]}}